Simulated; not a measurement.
{"formula": "Pr5C2Br9", "space_group": "P2_1/c", "property": "relaxed structure and formation energy", "method": {"name": "r²SCAN+rVV10", "program": "our DFT code"}, "notes": ["The hull is built from a list of measured and predicted phases of these elements, in the same method. Most of those were relaxed by a learned potential and then loosely by DFT, which in a few left the potential's cell as it was.", "A label such as Pr1 counts that element's sites, in the structure's order.", "The formation energy is relative to double hcp Pr, graphite and solid Br₂.", "Our list of phases has no other structure of this formula, so none was compared.", "Pr is calculated as trivalent, with its 4f electrons held in the core, so their moment and levels are left out. Its PAW file is pslibrary's, regenerated with an added f projector that was set by agreement with VASP.", "Holding 4f in the core leaves false steps in formation energy from one lanthanide to the next. The energy above the hull mostly cancels these steps. A frozen 4f shell overstates the lanthanides' contraction. In our r²SCAN tests against measured cells, insulators' volumes were typically 2% too large with Pr or Nd and 1 to 2% too small with Dy to Tm, against 0.5% too large with Y, La or Lu.", "The gap of a halide in r²SCAN+rVV10 is typically 25 to 35% too narrow, by our tests."], "values": {"formation_energy_eV_per_atom": -1.803, "energy_above_hull_meV_per_atom": 4, "band_gap_eV": 1.71, "gap_is_direct": true, "least_direct_gap_eV": 1.71, "density_g_per_cm3": 5.02, "volume_Å3_per_atom": 29.94, "magnetic_order_without_4f_moments": "none", "dimensions_of_bonding": 3, "is_polar": false, "nearest_neighbours_Å": {"C–C": 1.44, "Pr–C": 2.33, "Pr–Br": 2.96}, "neighbours": {"Pr1 and Pr4": "2 C at 2.48 to 2.50 Å (33 to 34° apart) and 5 Br at 2.97 to 3.15 Å [more Br from 3.97 Å]", "Pr2 and Pr5": "1 C at 2.33 to 2.35 Å and 6 Br at 2.96 to 3.36 Å", "Pr3": "2 C at 2.51 and 2.56 Å (33° apart) and 6 Br at 2.98 to 3.33 Å", "C1 and C2": "1 C at 1.44 Å and 4 Pr at 2.33 to 2.56 Å", "Br1": "4 Pr at 3.01 to 3.36 Å", "Br2, Br3 and Br6": "3 Pr at 2.97 to 3.18 Å", "Br4": "3 Pr (1 at 2.97, 1 at 3.00 and 1 at 3.33 Å)", "Br5, Br8 and Br9": "3 Pr at 2.97 to 3.16 Å", "Br7": "3 Pr (1 at 2.96, 1 at 2.98 and 1 at 3.36 Å, the nearest two 80° apart)"}, "shortest_distances_of_other_pairs_Å": {"Pr–Pr": 3.83}, "lowest_mixture_of_other_formulas": [{"formula": "Pr5C2Br8", "space_group": "P-1", "share_of_atoms": 0.804, "formation_energy_eV_per_atom": -1.763, "structure_is_from": "the Materials Project"}, {"formula": "PrBr3", "space_group": "P6_3/m", "share_of_atoms": 0.179, "formation_energy_eV_per_atom": -2.19, "structure_is_from": "the Materials Project"}, {"formula": "C", "share_of_atoms": 0.018}], "energy_above_that_mixture_meV_per_atom": 4}, "measured": ["Measured at an unlisted temperature: a = 10.069 Å, b = 18.861 Å, c = 12.051 Å and β = 124.43° (Uhrlandt and Meyer, Zeitschrift für anorganische und allgemeine Chemie 621, 1466, 1995; COD 1535880). The relaxed volume is 1.5% larger. In the measured cell, the relaxed fractional coordinates put every atom within 0.07 Å of its measured place.", "Measured: volume 29.50 Å³/atom (diffraction)."], "structure": {"cell": {"a": 10.128, "b": 18.921, "c": 12.069, "beta": 124.05}, "sites": [["Pr", "4e", 0.1004, 0.2229, 0.229], ["Pr", "4e", 0.114, 0.0204, 0.2399], ["Pr", "4e", 0.1173, 0.6157, 0.1352], ["Pr", "4e", 0.3223, 0.5817, 0.5201], ["Pr", "4e", 0.3415, 0.7308, 0.9095], ["C", "4e", 0.0613, 0.6154, 0.3135], ["C", "4e", 0.1672, 0.6741, 0.3466], ["Br", "4e", 0.0624, 0.6355, 0.8445], ["Br", "4e", 0.1298, 0.2355, 0.4976], ["Br", "4e", 0.152, 0.0546, 0.0018], ["Br", "4e", 0.1809, 0.0284, 0.5125], ["Br", "4e", 0.3474, 0.7293, 0.1741], ["Br", "4e", 0.3737, 0.5879, 0.7874], ["Br", "4e", 0.377, 0.1246, 0.3509], ["Br", "4e", 0.3915, 0.1747, 0.9002], ["Br", "4e", 0.4066, 0.5331, 0.3335]], "relaxed_in": "r²SCAN+rVV10", "before_relaxation": {"source": "a measured one from the Crystallography Open Database", "space_group": "P2_1/c", "cell": {"a": 10.069, "b": 18.861, "c": 12.051, "beta": 124.43}, "sites": [["Pr", "4e", 0.096, 0.2228, 0.2263], ["Pr", "4e", 0.1129, 0.0216, 0.2387], ["Pr", "4e", 0.1174, 0.6172, 0.1376], ["Pr", "4e", 0.3234, 0.5841, 0.5201], ["Pr", "4e", 0.343, 0.7301, 0.9092], ["C", "4e", 0.0618, 0.6156, 0.3146], ["C", "4e", 0.171, 0.675, 0.3441], ["Br", "4e", 0.0643, 0.6361, 0.8472], ["Br", "4e", 0.1296, 0.2364, 0.4968], ["Br", "4e", 0.1545, 0.0527, 0.0023], ["Br", "4e", 0.1781, 0.0289, 0.5088], ["Br", "4e", 0.3437, 0.7319, 0.1718], ["Br", "4e", 0.3704, 0.5862, 0.7872], ["Br", "4e", 0.377, 0.1264, 0.3523], ["Br", "4e", 0.3892, 0.1751, 0.8999], ["Br", "4e", 0.4009, 0.5307, 0.3324]]}}, "notes_on_the_results": {"notes": ["DFT reaches this structure both by itself and after a learned potential has taken the relaxation's first steps. No distortion of lower symmetry was looked for, except any that an order of spins or orbitals brings, so the crystal may be unstable against one.", "Through its 1 to 2 C and 5 to 6 Br, each Pr shares faces with 0 to 2 Pr, edges with 5 to 7 Pr, and corners with 1 to 4 Pr.", "The relaxed crystal is itself among the listed phases, one from the Materials Project, and the Materials Project or the COD lists a sample in its space group.", "No moments survive from a start with parallel spins.", "The band gap is direct, at the zone-boundary point k = (0.5, 0, 0). Here k is in the reciprocal axes of the conventional cell."], "on_the_method": {"known_error": "On compounds with a large volume per atom in our tests, it missed measured formation enthalpies by 0.06 eV per atom and volumes by 1.7% on average. Its competing phases and elements may have used any of our builds. Put on one zero, their energies agreed within 0.13 meV per atom in nine of ten, but about one magnetic run in fifty ended in another state."}}, "run_times": {"relaxation_and_ground_state": ["The learned potential PET-OMat, first guess at the structure, which DFT may not use (64 atoms): 11 s on 4 vCPUs (AMD EPYC).", "Our DFT code, r²SCAN+rVV10 single point, 3 runs (64 atoms): from 30 s (24 k-points) to 41 s (6 k-points, spin-polarised) on 16 vCPUs (AMD EPYC), summing to 1.7 min.", "Our DFT code, r²SCAN+rVV10 relaxation, 2 runs (64 atoms): 29 s (4 k-points, 6 steps) and 37 s (6 k-points, 7 steps) on 16 vCPUs (AMD EPYC).", "Our DFT code, r²SCAN+rVV10 single point with band energies, 2 runs (64 atoms, 6 k-points): 19 s (bands at 6 k-points) and 64 s (bands at 16 k-points) on 16 vCPUs.", "Together these used 68 vCPU-minutes."]}}